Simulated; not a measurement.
{"formula": "Au8Sn3Bi3", "space_group": "C2/m", "property": "relaxed structure and formation energy", "method": {"name": "r²SCAN", "program": "our DFT code", "known_error": "On compounds other than oxides and halides in our tests, it missed measured formation enthalpies by 0.06 eV per atom and volumes by 1.6% on average. Its competing phases and elements may have used any of our builds. Put on one zero, their energies agreed within 0.13 meV per atom in nine of ten, but about one magnetic run in fifty ended in another state."}, "notes": ["The values with spin–orbit coupling rest on a further run, with no atom moved. All the others leave it out. In our tests on six compounds, our DFT code and VASP differed by 0.01 eV per atom on average in the coupling's effect on the formation energy.", "The hull is built from a list of measured and predicted phases of these elements, in the same method. Most of those were relaxed by a learned potential and then loosely by DFT, which in a few left the potential's cell as it was.", "In our tests the cohesive energies of 22 transition metals missed by 0.4 eV per atom on average, and a compound carries its elements' errors in proportion.", "Without spin–orbit coupling, which lowers free atoms of Tl, Pb, Bi and Po, the cohesive energy is too high.", "The states at the Fermi level are averaged over about 0.1 eV.", "A label such as Au1 counts that element's sites, in the structure's order.", "The formation energy is relative to fcc Au, grey Sn and rhombohedral Bi.", "Our list of phases has no other structure of this formula, so none was compared.", "r²SCAN puts grey tin, the reference for Sn, about 0.1 eV per atom too far below white tin, the metal (against the real difference in Mehl et al., arXiv:2010.07168). So a metal's formation energy can be about 0.1 eV too high for each Sn atom, as our fit to measured intermetallics also finds, with a wide scatter. That changes its energy above the hull only where elemental Sn is a competing phase."], "structure": {"cell": {"a": 16.588, "b": 4.853, "c": 9.471, "beta": 118.89}, "sites": [["Au", "4i", 0.1261, 0, 0.8805], ["Au", "4i", 0.1313, 0, 0.3621], ["Au", "4i", 0.4138, 0, 0.2937], ["Au", "4i", 0.4462, 0, 0.8108], ["Sn", "2a", 0, 0, 0], ["Sn", "4i", 0.3214, 0, 0.4697], ["Bi", "2c", 0, 0, 0.5], ["Bi", "4i", 0.3145, 0, 0.9334]], "relaxed_in": "r²SCAN", "before_relaxation": {"source": "a calculated one from the Alexandria database", "space_group": "C2/m", "cell": {"a": 16.505, "b": 4.96, "c": 9.629, "beta": 118.78}, "sites": [["Au", "4i", 0.1238, 0, 0.8707], ["Au", "4i", 0.1291, 0, 0.356], ["Au", "4i", 0.4158, 0, 0.3004], ["Au", "4i", 0.447, 0, 0.814], ["Sn", "2a", 0, 0, 0], ["Sn", "4i", 0.3229, 0, 0.4777], ["Bi", "2c", 0, 0, 0.5], ["Bi", "4i", 0.3183, 0, 0.9447]]}}, "values": {"formation_energy_eV_per_atom": -0.01, "energy_above_hull_meV_per_atom": 54, "cohesive_energy_eV_per_atom": 3.15, "band_gap_eV": 0.0, "states_at_fermi_level_per_eV_per_atom": 0.39, "unenhanced_sommerfeld_coefficient_mJ_per_K2_per_mol_of_atoms": 0.92, "density_g_per_cm3": 12.73, "volume_Å3_per_atom": 23.84, "magnetic_order": "none", "formation_energy_with_spin_orbit_eV_per_atom": 0.01, "band_gap_with_spin_orbit_eV": 0.0, "states_at_fermi_level_with_spin_orbit_per_eV_per_atom": 0.39, "dimensions_of_bonding": 3, "is_polar": false, "nearest_neighbours_Å": {"Au–Sn": 2.76, "Au–Au": 2.83, "Au–Bi": 2.88}, "neighbours": {"Au1": "1 Sn at 2.82 Å, 2 Au at 2.83 Å and 4 Bi (2 at 2.88, 1 at 2.92 and 1 at 3.18 Å)", "Au2": "4 Sn (2 at 2.80, 1 at 2.81 and 1 at 3.05 Å), 2 Au at 2.86 Å and 1 Bi at 3.03 Å", "Au3": "1 Sn at 2.76 Å, 3 Au (2 at 2.83 and 1 at 2.93 Å) and 3 Bi (1 at 2.99 and 2 at 3.01 Å)", "Au4": "4 Au (2 at 2.86, 1 at 2.93 and 1 at 3.14 Å), 3 Sn (1 at 2.87 and 2 at 2.89 Å) and 2 Bi at 2.93 and 3.51 Å", "Sn1": "8 Au (2 at 2.82, 4 at 2.89 and 2 at 3.05 Å) [distorted hexagonal bipyramid]", "Sn2": "5 Au at 2.76 to 2.87 Å", "Bi1": "8 Au (4 at 3.01, 2 at 3.03 and 2 at 3.18 Å) [distorted hexagonal bipyramid]", "Bi2": "6 Au (5 at 2.88 to 2.99 and 1 at 3.51 Å)"}, "shortest_distances_of_other_pairs_Å": {"Sn–Sn": 3.63, "Sn–Bi": 3.73, "Bi–Bi": 3.83}, "lowest_mixture_of_other_formulas": [{"formula": "Au2SnBi", "space_group": "Pmmn", "share_of_atoms": 0.857, "formation_energy_eV_per_atom": -0.075, "structure_is_from": "Alexandria"}, {"formula": "Au", "share_of_atoms": 0.143}], "energy_above_that_mixture_meV_per_atom": 54}, "notes_on_the_results": {"notes": ["DFT reaches this structure both by itself and after a learned potential has taken the relaxation's first steps. No distortion of lower symmetry was looked for, except any that an order of spins or orbitals brings, so the crystal may be unstable against one.", "No lower state came from starting with parallel or opposed spins."]}, "run_times": {"relaxation_and_ground_state": ["The learned potential PET-MAD, first guess at the structure, which DFT may not use (14 atoms): 10 s on 4 vCPUs (Intel Xeon).", "Our DFT code, r²SCAN single point, 4 runs (14 atoms): from 34 s (108 k-points, light settings) to 39 s (36 k-points, spin-polarised) on 4 vCPUs (Intel Xeon), summing to 2.5 min.", "Our DFT code, r²SCAN single point, 10 runs: from 7 s to 27 s (both of those: 14 atoms, 108 k-points, spin-polarised, light settings) on 16 vCPUs, summing to 2.7 min.", "Our DFT code, r²SCAN relaxation, 3 runs (14 atoms): from 10 s (48 k-points, 5 steps) to 39 s (288 k-points, 7 steps) on 16 vCPUs (AMD EPYC), summing to 72 s.", "Our DFT code, r²SCAN single point with band energies (14 atoms, 144 k-points, bands at 218 k-points): 31 s on 16 vCPUs (AMD EPYC).", "Our DFT code, r²SCAN single point with density of states (14 atoms, 60 k-points, 480-point k-mesh for the density of states): 18 s on 16 vCPUs (AMD EPYC).", "Our DFT code, r²SCAN+SOC single point with density of states (14 atoms, 60 k-points, 480-point k-mesh for the density of states): 78 s on 16 vCPUs (AMD EPYC).", "Together these used 1.8 vCPU-hours."]}}